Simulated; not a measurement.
{"material": "Nb₂Se₃ on Cd₂SeTe(110)", "family": "metallic compounds on III–V and II–VI semiconductors", "design": {"semiconductor": "Cd2SeTe", "face": "(110)", "contact": "Nb2Se3"}, "name": "Nb₂Se₃ on Cd₂SeTe(110)", "semiconductor": "Cd2SeTe", "semiconductor_face": "(110)", "contact": "Nb2Se3", "contact_structure": "relaxed from COD 2107255", "contact_space_group": "P2_1/m", "spin": "none, so any magnetic order is left out", "terminating_element": null, "segregated_element": null, "method": "Periodic cells of alternating semiconductor and contact, each with two interfaces and its own orientation of the contact, which takes the strain. The learned potential PET-MAD chose each cell's endings and arrangement. Our DFT code then relaxed all but the semiconductor's middle in r²SCAN (PAW, 480 eV). A barrier joins r²SCAN's Fermi level to the bulk's HSE06 band edges through the electrostatic potential in that middle, with spin–orbit coupling in the valence edge. It and the interface energy are means of the cell's two interfaces. The interface energy is against the bulk semiconductor and the strained contact, whose strain energy is the learned potential's, at the chemical potentials given, which are in the middle of any range that is left free, and against the pure element for any added atoms. That with no reservoir has each cell at the potentials that favour it least, of those that the two crystals allow with the difference between the two mixed elements held as given. A relaxation has settled once its forces are under 0.12 eV/Å and the next step promises under 0.03 eV, or once they are under 0.35 eV/Å and two steps have gained under 0.03 eV.", "check_against_measurements": {"summary": "This method failed its comparison with measurements on such contacts. Against 47 published barriers of cleanly laid contacts on III–V crystals, nearly all pure metals and two on an antimony-covered face, it was 0.30 eV off (root mean square), and 0.19 eV too low on average. The difference between two contacts on one crystal was 0.22 eV off, which is worse than the 0.17 eV of predicting none, though the difference between two semiconductors under one metal did beat that. These compounds, the ordered alloys and interface energies are unchecked. So these values are this method's, and aren't known to be a real contact's.", "properties": {}}, "notes": ["every interface is clean and at 0 K; the search lets the outer 3 to 4 Å of each crystal mix, which for a reactive metal can take up most or all of the contact, as that may be only 11 Å thick", "the search is short and can miss the lowest arrangement, and the barriers have no image lowering or band bending", "the k-mesh is shifted to leave out the zone's centre, so states at a band's very edge aren't sampled; a negative barrier means that the Fermi level lies in the band, and its size is rough", "VASP supplied the band edges' small steps from the k-mesh to the true extrema, and the spin–orbit shift", "the two mixed elements' chemical potentials differ as the energies of formation of CdSe and CdTe do, or as nearly as the contact allows", "Cd₂SeTe is an ordered crystal, which stands for the alloy with equal parts", "a parent compound's calculated gap is 0.2 to 0.4 eV too narrow, so this crystal's is probably narrower than the real alloy's", "the comparison with measurements above has no II–VI crystal; in a separate one, electron barriers on ZnS, ZnTe and CdTe were nearly 0.4 eV too low"], "caution": "Some of these results are doubtful; see the notes after them.", "electron_barrier_eV": 0.32, "hole_barrier_eV": 0.78, "hse06_band_gap_eV": 1.1, "interface_energy_J_per_m2": 0.37, "interface_energy_with_no_reservoir_J_per_m2": 0.54, "values_are": "means over the cells", "cells_without_a_result": 0, "barrier_standard_error_eV": 0.34, "barrier_standard_error_is": "from these cells' scatter", "chemical_potentials_against_the_elements_eV": {"Cd": -0.55, "Se": -0.95, "Te": -0.55, "Nb": -1.08}, "cells": [{"contact_face": "(001)", "contact_strains_percent": [3.8, -4.2], "area_angstrom2": 113.9, "formula": "Cd52Nb30Se74Te28", "electron_barrier_eV": 0.66, "hole_barrier_eV": 0.44, "interface_energy_J_per_m2": 0.38, "k_mesh": [4, 2, 1], "largest_force_eV_per_angstrom": 0.104, "relaxation_settled": true, "thickest_mixed_layer_angstrom": 0.0, "contact_atoms": 80, "contact_atoms_over_3.6_angstrom_from_the_semiconductors": 78, "structure_from_the_learned_potential": {"lattice_angstrom": [[0.0, 6.324, 0.0], [-18.003, 0.0, 0.0], [0.691, -2.921, 45.916]], "species": ["Se", "Se", "Se", "Se", "Se", "Nb", "Nb", "Nb", "Nb", "Nb", "Nb", "Nb", "Nb", "Nb", "Nb", "Se", "Se", "Se", "Se", "Se", "Se", "Se", "Se", "Se", "Se", "Te", "Te", "Te", "Te", "Cd", "Cd", "Cd", "Cd", "Cd", "Cd", "Cd", "Cd", "Se", "Se", "Se", "Se", "Te", "Te", "Te", "Te", "Cd", "Cd", "Cd", "Cd", "Se", "Cd", "Se", "Cd", "Se", "Cd", "Se", "Cd", "Cd", "Te", "Cd", "Te", "Cd", "Te", "Cd", "Te", "Se", "Cd", "Se", "Cd", "Se", "Cd", "Se", "Cd", "Cd", "Te", "Cd", "Te", "Cd", "Te", "Cd", "Te", "Se", "Cd", "Se", "Cd", "Se", "Cd", "Se", "Cd", "Cd", "Te", "Cd", "Te", "Cd", "Te", "Cd", "Te", "Se", "Cd", "Se", "Cd", "Se", "Cd", "Se", "Cd", "Cd", "Cd", "Cd", "Cd", "Te", "Te", "Te", "Te", "Se", "Se", "Se", "Se", "Cd", "Cd", "Cd", "Cd", "Cd", "Cd", "Cd", "Cd", "Te", "Te", "Te", "Te", "Se", "Se", "Se", "Se", "Se", "Se", "Se", "Se", "Se", "Se", "Nb", "Nb", "Nb", "Nb", "Nb", "Nb", "Nb", "Nb", "Nb", "Nb", "Se", "Se", "Se", "Se", "Se", "Se", "Se", "Se", "Se", "Se", "Nb", "Nb", "Nb", "Nb", "Nb", "Se", "Se", "Se", "Se", "Se", "Se", "Se", "Se", "Se", "Se", "Nb", "Nb", "Nb", "Nb", "Nb", "Se", "Se", "Se", "Se", "Se"], "cartesian_positions_angstrom": [[-7.734, 1.102, -19.909], [-0.531, 1.097, -19.91], [-14.934, 1.098, -19.908], [-4.134, 1.095, -19.909], [-11.336, 1.093, -19.904], [-11.349, 3.598, -18.394], [-14.93, 3.606, -18.396], [-7.737, 3.611, -18.397], [-4.142, 3.615, -18.395], [-0.539, 3.614, -18.395], [-9.515, 6.04, -18.314], [-13.141, 6.034, -18.317], [-16.724, 6.037, -18.311], [-2.321, 6.033, -18.311], [-5.947, 6.035, -18.312], [-2.336, 2.173, -17.192], [-5.934, 2.175, -17.167], [-16.738, 2.177, -17.161], [-9.534, 2.178, -17.129], [-13.138, 2.173, -17.119], [-11.332, 5.393, -16.581], [-4.136, 5.412, -16.562], [-14.931, 5.393, -16.561], [-0.526, 5.408, -16.556], [-7.737, 5.396, -16.554], [-11.258, 1.699, -13.766], [-15.732, 1.715, -13.747], [-6.773, 1.719, -13.739], [-2.248, 1.741, -13.725], [-17.994, 0.341, -12.96], [-4.507, 0.341, -12.969], [-9.016, 0.347, -12.892], [-13.496, 0.348, -12.878], [-11.256, 3.237, -11.437], [-15.766, 3.247, -11.418], [-6.748, 3.251, -11.411], [-2.256, 3.26, -11.39], [-0.003, 4.742, -11.172], [-4.506, 4.745, -11.175], [-9.009, 4.719, -11.147], [-13.506, 4.715, -11.142], [-11.25, 1.602, -9.069], [-6.752, 1.603, -9.061], [-15.747, 1.602, -9.063], [-2.248, 1.603, -9.054], [-17.996, 6.236, -8.928], [-4.501, 6.237, -8.93], [-9.002, 6.232, -8.914], [-13.496, 6.231, -8.911], [-13.505, 4.716, -6.719], [-15.759, 3.239, -6.777], [-9.005, 4.718, -6.72], [-11.254, 3.235, -6.78], [-4.504, 4.725, -6.728], [-6.751, 3.241, -6.776], [-0.003, 4.724, -6.728], [-2.254, 3.246, -6.772], [-13.502, 6.213, -4.5], [-15.753, 1.58, -4.5], [-9.002, 6.213, -4.5], [-11.252, 1.58, -4.5], [-4.501, 6.213, -4.5], [-6.751, 1.58, -4.5], [0.0, 6.213, -4.5], [-2.25, 1.58, -4.5], [-13.502, 4.744, -2.25], [-15.753, 3.273, -2.25], [-9.002, 4.744, -2.25], [-11.252, 3.273, -2.25], [-4.501, 4.744, -2.25], [-6.751, 3.273, -2.25], [0.0, 4.744, -2.25], [-2.25, 3.273, -2.25], [-13.502, 6.213, 0.0], [-15.753, 1.58, 0.0], [-9.002, 6.213, 0.0], [-11.252, 1.58, 0.0], [-4.501, 6.213, 0.0], [-6.751, 1.58, 0.0], [0.0, 6.213, 0.0], [-2.25, 1.58, 0.0], [-13.502, 4.744, 2.25], [-15.753, 3.273, 2.25], [-9.002, 4.744, 2.25], [-11.252, 3.273, 2.25], [-4.501, 4.744, 2.25], [-6.751, 3.273, 2.25], [0.0, 4.744, 2.25], [-2.25, 3.273, 2.25], [-13.502, 6.213, 4.5], [-15.753, 1.58, 4.5], [-9.002, 6.213, 4.5], [-11.252, 1.58, 4.5], [-4.501, 6.213, 4.5], [-6.751, 1.58, 4.5], [0.0, 6.213, 4.5], [-2.25, 1.58, 4.5], [-13.506, 4.716, 6.719], [-15.756, 3.234, 6.783], [-9.007, 4.723, 6.727], [-11.253, 3.238, 6.78], [-4.507, 4.719, 6.722], [-6.758, 3.24, 6.778], [-0.005, 4.713, 6.716], [-2.258, 3.236, 6.782], [-18.004, 6.231, 8.904], [-13.505, 6.231, 8.911], [-4.5, 6.233, 8.916], [-9.004, 6.232, 8.927], [-6.754, 1.599, 9.062], [-2.252, 1.6, 9.068], [-11.256, 1.6, 9.065], [-15.756, 1.598, 9.069], [-0.015, 4.722, 11.139], [-13.514, 4.724, 11.148], [-4.517, 4.733, 11.157], [-9.016, 4.744, 11.176], [-6.772, 3.254, 11.404], [-11.256, 3.25, 11.413], [-2.271, 3.251, 11.421], [-15.765, 3.25, 11.424], [-0.015, 0.369, 12.861], [-13.535, 0.355, 12.891], [-4.507, 0.35, 12.919], [-9.02, 0.345, 12.966], [-6.756, 1.729, 13.737], [-11.288, 1.718, 13.742], [-2.254, 1.718, 13.751], [-15.778, 1.717, 13.755], [-8.848, 5.415, 16.568], [-1.637, 5.386, 16.587], [-12.452, 5.396, 16.587], [-5.235, 5.404, 16.587], [-16.049, 5.38, 16.6], [-17.844, 2.289, 17.148], [-14.242, 2.297, 17.162], [-3.442, 2.304, 17.178], [-10.643, 2.314, 17.201], [-7.043, 2.32, 17.209], [-7.054, 4.787, 18.329], [-10.64, 4.781, 18.331], [-3.43, 4.769, 18.34], [-14.245, 4.764, 18.344], [-17.855, 4.754, 18.347], [-12.452, 0.867, 18.418], [-1.642, 0.858, 18.418], [-16.046, 0.859, 18.417], [-5.247, 0.874, 18.417], [-8.847, 0.875, 18.419], [-5.248, 3.398, 19.93], [-8.845, 3.398, 19.932], [-12.443, 3.389, 19.932], [-16.046, 3.379, 19.932], [-1.645, 3.378, 19.933], [-3.446, 0.252, 20.17], [-7.045, 0.254, 20.172], [-10.646, 0.252, 20.171], [-14.247, 0.249, 20.173], [-17.845, 0.246, 20.17], [-3.449, 4.376, 21.793], [-7.046, 4.378, 21.796], [-10.647, 4.376, 21.797], [-14.248, 4.373, 21.794], [-17.848, 4.372, 21.792], [-3.444, 2.152, 22.939], [-7.047, 2.153, 22.942], [-10.644, 2.149, 22.94], [-14.244, 2.149, 22.941], [-17.845, 2.149, 22.942], [-5.245, 5.741, 23.0], [-8.847, 5.737, 23.002], [-12.449, 5.735, 23.0], [-16.049, 5.736, 22.998], [-1.645, 5.737, 22.995], [-5.244, 3.51, 24.151], [-8.849, 3.508, 24.157], [-12.444, 3.506, 24.155], [-16.045, 3.507, 24.152], [-1.644, 3.51, 24.152], [-5.246, 1.312, 25.768], [-8.851, 1.307, 25.776], [-12.446, 1.305, 25.768], [-16.047, 1.31, 25.773], [-1.648, 1.311, 25.769]]}, "structure_relaxed_in_r2scan": {"lattice_angstrom": [[0.0, 6.324, 0.0], [-18.003, 0.0, 0.0], [0.697, -3.03, 46.025]], "species": ["Se", "Se", "Se", "Se", "Se", "Nb", "Nb", "Nb", "Nb", "Nb", "Nb", "Nb", "Nb", "Nb", "Nb", "Se", "Se", "Se", "Se", "Se", "Se", "Se", "Se", "Se", "Se", "Te", "Te", "Te", "Te", "Cd", "Cd", "Cd", "Cd", "Cd", "Cd", "Cd", "Cd", "Se", "Se", "Se", "Se", "Te", "Te", "Te", "Te", "Cd", "Cd", "Cd", "Cd", "Se", "Cd", "Se", "Cd", "Se", "Cd", "Se", "Cd", "Cd", "Te", "Cd", "Te", "Cd", "Te", "Cd", "Te", "Se", "Cd", "Se", "Cd", "Se", "Cd", "Se", "Cd", "Cd", "Te", "Cd", "Te", "Cd", "Te", "Cd", "Te", "Se", "Cd", "Se", "Cd", "Se", "Cd", "Se", "Cd", "Cd", "Te", "Cd", "Te", "Cd", "Te", "Cd", "Te", "Se", "Cd", "Se", "Cd", "Se", "Cd", "Se", "Cd", "Cd", "Cd", "Cd", "Cd", "Te", "Te", "Te", "Te", "Se", "Se", "Se", "Se", "Cd", "Cd", "Cd", "Cd", "Cd", "Cd", "Cd", "Cd", "Te", "Te", "Te", "Te", "Se", "Se", "Se", "Se", "Se", "Se", "Se", "Se", "Se", "Se", "Nb", "Nb", "Nb", "Nb", "Nb", "Nb", "Nb", "Nb", "Nb", "Nb", "Se", "Se", "Se", "Se", "Se", "Se", "Se", "Se", "Se", "Se", "Nb", "Nb", "Nb", "Nb", "Nb", "Se", "Se", "Se", "Se", "Se", "Se", "Se", "Se", "Se", "Se", "Nb", "Nb", "Nb", "Nb", "Nb", "Se", "Se", "Se", "Se", "Se"], "cartesian_positions_angstrom": [[-7.734, 1.107, -19.948], [-0.543, 1.112, -19.949], [-14.94, 1.106, -19.953], [-4.136, 1.114, -19.922], [-11.332, 1.114, -19.942], [-11.336, 3.586, -18.446], [-14.955, 3.588, -18.461], [-7.744, 3.592, -18.464], [-4.134, 3.607, -18.429], [-0.536, 3.606, -18.466], [-9.536, 6.047, -18.41], [-13.127, 6.057, -18.42], [-16.737, 6.042, -18.418], [-2.336, 6.044, -18.399], [-5.937, 6.048, -18.402], [-2.33, 2.18, -17.219], [-5.943, 2.178, -17.204], [-16.739, 2.172, -17.215], [-9.537, 2.172, -17.182], [-13.142, 2.174, -17.18], [-11.341, 5.424, -16.653], [-4.141, 5.452, -16.622], [-14.931, 5.427, -16.663], [-0.527, 5.444, -16.649], [-7.743, 5.43, -16.654], [-11.257, 1.699, -13.753], [-15.73, 1.696, -13.742], [-6.778, 1.695, -13.734], [-2.246, 1.698, -13.718], [-17.984, 0.34, -12.889], [-4.514, 0.334, -12.909], [-9.024, 0.346, -12.842], [-13.489, 0.346, -12.838], [-11.253, 3.237, -11.409], [-15.758, 3.239, -11.402], [-6.748, 3.242, -11.398], [-2.252, 3.248, -11.385], [0.002, 4.716, -11.148], [-4.504, 4.719, -11.155], [-9.004, 4.704, -11.13], [-13.503, 4.703, -11.129], [-11.252, 1.592, -9.058], [-6.753, 1.593, -9.054], [-15.751, 1.593, -9.056], [-2.25, 1.593, -9.051], [-18.0, 6.22, -8.912], [-4.503, 6.219, -8.917], [-9.003, 6.217, -8.9], [-13.501, 6.217, -8.899], [-13.504, 4.712, -6.711], [-15.757, 3.245, -6.776], [-9.001, 4.713, -6.712], [-11.252, 3.244, -6.778], [-4.501, 4.72, -6.72], [-6.748, 3.246, -6.775], [-0.002, 4.718, -6.718], [-2.252, 3.248, -6.774], [-13.502, 6.213, -4.5], [-15.753, 1.58, -4.5], [-9.002, 6.213, -4.5], [-11.252, 1.58, -4.5], [-4.501, 6.213, -4.5], [-6.751, 1.58, -4.5], [0.0, 6.213, -4.5], [-2.25, 1.58, -4.5], [-13.502, 4.744, -2.25], [-15.753, 3.273, -2.25], [-9.002, 4.744, -2.25], [-11.252, 3.273, -2.25], [-4.501, 4.744, -2.25], [-6.751, 3.273, -2.25], [0.0, 4.744, -2.25], [-2.25, 3.273, -2.25], [-13.502, 6.213, 0.0], [-15.753, 1.58, 0.0], [-9.002, 6.213, 0.0], [-11.252, 1.58, 0.0], [-4.501, 6.213, 0.0], [-6.751, 1.58, 0.0], [0.0, 6.213, 0.0], [-2.25, 1.58, 0.0], [-13.502, 4.744, 2.25], [-15.753, 3.273, 2.25], [-9.002, 4.744, 2.25], [-11.252, 3.273, 2.25], [-4.501, 4.744, 2.25], [-6.751, 3.273, 2.25], [0.0, 4.744, 2.25], [-2.25, 3.273, 2.25], [-13.502, 6.213, 4.5], [-15.753, 1.58, 4.5], [-9.002, 6.213, 4.5], [-11.252, 1.58, 4.5], [-4.501, 6.213, 4.5], [-6.751, 1.58, 4.5], [0.0, 6.213, 4.5], [-2.25, 1.58, 4.5], [-13.503, 4.733, 6.717], [-15.754, 3.263, 6.766], [-9.003, 4.738, 6.723], [-11.251, 3.265, 6.765], [-4.504, 4.735, 6.72], [-6.755, 3.265, 6.765], [-0.003, 4.731, 6.715], [-2.256, 3.263, 6.766], [-18.006, 6.258, 8.89], [-13.506, 6.259, 8.895], [-4.502, 6.258, 8.901], [-9.004, 6.259, 8.909], [-6.754, 1.633, 9.053], [-2.253, 1.633, 9.056], [-11.255, 1.633, 9.052], [-15.756, 1.632, 9.054], [-0.006, 4.768, 11.132], [-13.507, 4.77, 11.136], [-4.505, 4.772, 11.146], [-9.006, 4.778, 11.156], [-6.759, 3.3, 11.386], [-11.253, 3.3, 11.388], [-2.258, 3.297, 11.396], [-15.757, 3.299, 11.395], [0.001, 0.431, 12.824], [-13.529, 0.426, 12.84], [-4.487, 0.419, 12.863], [-9.012, 0.41, 12.896], [-6.746, 1.767, 13.728], [-11.276, 1.768, 13.73], [-2.239, 1.772, 13.743], [-15.767, 1.778, 13.743], [-8.847, 5.309, 16.679], [-1.641, 5.301, 16.711], [-12.452, 5.308, 16.703], [-5.236, 5.315, 16.705], [-16.052, 5.293, 16.687], [-17.852, 2.231, 17.217], [-14.24, 2.241, 17.23], [-3.447, 2.249, 17.255], [-10.648, 2.249, 17.263], [-7.041, 2.256, 17.272], [-7.05, 4.713, 18.456], [-10.646, 4.705, 18.451], [-3.438, 4.702, 18.47], [-14.251, 4.697, 18.458], [-17.841, 4.679, 18.458], [-12.444, 0.826, 18.512], [-1.661, 0.826, 18.505], [-16.038, 0.821, 18.475], [-5.247, 0.828, 18.516], [-8.841, 0.822, 18.49], [-5.25, 3.324, 20.001], [-8.849, 3.313, 19.98], [-12.445, 3.319, 19.998], [-16.042, 3.306, 19.978], [-1.641, 3.311, 20.0], [-3.445, 0.214, 20.284], [-7.056, 0.223, 20.277], [-10.636, 0.21, 20.272], [-14.257, 0.218, 20.264], [-17.836, 0.217, 20.249], [-3.442, 4.306, 21.849], [-7.124, 4.309, 21.778], [-10.571, 4.302, 21.812], [-14.33, 4.304, 21.795], [-17.766, 4.307, 21.773], [-3.441, 2.061, 22.968], [-7.023, 2.134, 23.01], [-10.657, 2.078, 22.972], [-14.218, 2.102, 22.989], [-17.876, 2.125, 22.994], [-5.275, 5.606, 23.08], [-8.839, 5.657, 23.111], [-12.452, 5.579, 23.064], [-16.052, 5.661, 23.1], [-1.608, 5.607, 23.076], [-5.146, 3.416, 24.294], [-8.891, 3.418, 24.242], [-12.405, 3.408, 24.302], [-16.033, 3.418, 24.226], [-1.729, 3.418, 24.294], [-5.229, 1.18, 25.809], [-8.849, 1.183, 25.801], [-12.438, 1.167, 25.81], [-16.044, 1.185, 25.786], [-1.653, 1.184, 25.803]]}}, {"contact_face": "(001)", "contact_strains_percent": [-2.7, -4.2], "area_angstrom2": 85.4, "formula": "Cd40Nb24Se59Te20", "electron_barrier_eV": -0.02, "hole_barrier_eV": 1.12, "interface_energy_J_per_m2": 0.35, "rough_electron_barriers_at_the_semiconductors_upper_and_lower_faces_from_the_field_in_its_middle_eV": [-0.41, 0.37], "k_mesh": [4, 2, 1], "largest_force_eV_per_angstrom": 0.105, "relaxation_settled": true, "thickest_mixed_layer_angstrom": 0.0, "contact_atoms": 64, "contact_atoms_over_3.6_angstrom_from_the_semiconductors": 58, "structure_from_the_learned_potential": {"lattice_angstrom": [[0.0, 6.324, 0.0], [-13.502, 0.0, 0.0], [-2.905, -2.675, 46.493]], "species": ["Nb", "Nb", "Nb", "Nb", "Nb", "Nb", "Nb", "Nb", "Se", "Se", "Se", "Se", "Se", "Se", "Se", "Se", "Te", "Te", "Te", "Cd", "Cd", "Cd", "Cd", "Cd", "Cd", "Se", "Se", "Se", "Te", "Te", "Te", "Cd", "Cd", "Cd", "Se", "Cd", "Se", "Cd", "Se", "Cd", "Cd", "Te", "Cd", "Te", "Cd", "Te", "Se", "Cd", "Se", "Cd", "Se", "Cd", "Cd", "Te", "Cd", "Te", "Cd", "Te", "Se", "Cd", "Se", "Cd", "Se", "Cd", "Cd", "Te", "Cd", "Te", "Cd", "Te", "Se", "Cd", "Se", "Cd", "Se", "Cd", "Cd", "Cd", "Cd", "Te", "Te", "Te", "Se", "Se", "Cd", "Se", "Cd", "Cd", "Cd", "Cd", "Se", "Cd", "Te", "Te", "Cd", "Se", "Se", "Se", "Se", "Se", "Se", "Se", "Se", "Nb", "Nb", "Nb", "Nb", "Nb", "Nb", "Nb", "Nb", "Se", "Se", "Se", "Se", "Se", "Se", "Se", "Se", "Nb", "Nb", "Nb", "Nb", "Se", "Se", "Se", "Se", "Se", "Se", "Se", "Se", "Nb", "Nb", "Nb", "Nb", "Se", "Se", "Se", "Se", "Se", "Se", "Se", "Se"], "cartesian_positions_angstrom": [[-2.151, 3.69, -18.453], [-5.513, 3.702, -18.455], [-12.292, 3.699, -18.454], [-8.901, 3.709, -18.454], [-0.45, 6.125, -18.389], [-3.838, 6.124, -18.389], [-10.596, 6.124, -18.385], [-7.2, 6.122, -18.386], [-7.213, 2.228, -17.194], [-10.588, 2.229, -17.185], [-3.837, 2.227, -17.133], [-0.463, 2.228, -17.125], [-2.147, 5.434, -16.579], [-5.518, 5.444, -16.562], [-12.279, 5.44, -16.563], [-8.899, 5.464, -16.563], [-2.241, 1.701, -13.762], [-11.271, 1.716, -13.734], [-6.732, 1.725, -13.734], [-8.998, 0.34, -12.978], [-4.489, 0.335, -12.919], [-0.006, 0.333, -12.896], [-2.256, 3.235, -11.433], [-11.245, 3.249, -11.408], [-6.76, 3.251, -11.403], [-9.003, 4.744, -11.178], [-4.501, 4.723, -11.154], [-0.005, 4.714, -11.144], [-2.246, 1.603, -9.066], [-6.746, 1.601, -9.057], [-11.249, 1.602, -9.058], [-8.997, 6.234, -8.932], [-4.492, 6.233, -8.92], [-13.5, 6.232, -8.915], [-9.003, 4.725, -6.728], [-11.251, 3.242, -6.776], [-4.503, 4.72, -6.722], [-6.755, 3.242, -6.776], [-0.003, 4.718, -6.72], [-2.254, 3.238, -6.78], [-9.002, 6.213, -4.5], [-11.252, 1.58, -4.5], [-4.501, 6.213, -4.5], [-6.751, 1.58, -4.5], [0.0, 6.213, -4.5], [-2.25, 1.58, -4.5], [-9.002, 4.744, -2.25], [-11.252, 3.273, -2.25], [-4.501, 4.744, -2.25], [-6.751, 3.273, -2.25], [0.0, 4.744, -2.25], [-2.25, 3.273, -2.25], [-9.002, 6.213, 0.0], [-11.252, 1.58, 0.0], [-4.501, 6.213, 0.0], [-6.751, 1.58, 0.0], [0.0, 6.213, 0.0], [-2.25, 1.58, 0.0], [-9.002, 4.744, 2.25], [-11.252, 3.273, 2.25], [-4.501, 4.744, 2.25], [-6.751, 3.273, 2.25], [0.0, 4.744, 2.25], [-2.25, 3.273, 2.25], [-9.002, 6.213, 4.5], [-11.252, 1.58, 4.5], [-4.501, 6.213, 4.5], [-6.751, 1.58, 4.5], [0.0, 6.213, 4.5], [-2.25, 1.58, 4.5], [-9.016, 4.706, 6.719], [-11.276, 3.231, 6.769], [-4.488, 4.704, 6.717], [-6.752, 3.253, 6.745], [0.0, 4.74, 6.765], [-2.225, 3.232, 6.767], [-4.453, 6.253, 8.854], [-9.035, 6.253, 8.859], [-13.495, 6.226, 8.97], [-6.745, 1.57, 9.012], [-2.223, 1.624, 9.094], [-11.268, 1.625, 9.098], [-4.451, 4.698, 11.095], [-9.048, 4.699, 11.1], [-6.75, 3.38, 11.195], [-0.001, 4.846, 11.309], [-2.161, 3.245, 11.442], [-11.34, 3.249, 11.445], [-4.308, 0.343, 12.752], [-9.195, 0.345, 12.759], [-6.75, 1.458, 13.092], [-0.001, 0.404, 13.185], [-2.313, 1.815, 13.849], [-11.193, 1.817, 13.851], [-6.739, 1.929, 15.581], [-6.744, 5.73, 16.751], [-13.494, 5.81, 16.774], [-10.123, 5.801, 16.795], [-3.363, 5.8, 16.796], [-4.978, 2.742, 17.356], [-8.504, 2.743, 17.357], [-1.662, 2.706, 17.392], [-11.82, 2.707, 17.392], [-11.816, 5.146, 18.619], [-8.409, 5.169, 18.618], [-1.671, 5.145, 18.619], [-5.077, 5.168, 18.618], [-13.492, 1.229, 18.686], [-10.17, 1.2, 18.689], [-3.314, 1.199, 18.69], [-6.742, 1.194, 18.712], [-13.493, 3.718, 20.25], [-3.372, 3.722, 20.232], [-6.741, 3.702, 20.23], [-10.112, 3.723, 20.233], [-11.818, 0.575, 20.523], [-1.664, 0.574, 20.523], [-5.04, 0.589, 20.512], [-8.444, 0.591, 20.512], [-11.811, 4.706, 22.135], [-1.678, 4.705, 22.134], [-5.059, 4.704, 22.132], [-8.428, 4.704, 22.132], [-11.802, 2.478, 23.272], [-1.679, 2.477, 23.271], [-5.052, 2.476, 23.267], [-8.425, 2.478, 23.27], [-13.495, 6.089, 23.46], [-3.37, 6.086, 23.453], [-6.744, 6.091, 23.45], [-10.118, 6.088, 23.452], [-13.496, 3.854, 24.6], [-3.371, 3.855, 24.601], [-6.737, 3.858, 24.601], [-10.113, 3.858, 24.598], [-13.497, 1.676, 26.222], [-3.372, 1.676, 26.219], [-6.739, 1.677, 26.219], [-10.116, 1.676, 26.219], [-11.803, 4.863, 26.472], [-1.678, 4.866, 26.473], [-5.051, 4.863, 26.477], [-8.425, 4.867, 26.471]]}, "structure_relaxed_in_r2scan": {"lattice_angstrom": [[0.0, 6.324, 0.0], [-13.502, 0.0, 0.0], [-2.927, -2.685, 46.515]], "species": ["Nb", "Nb", "Nb", "Nb", "Nb", "Nb", "Nb", "Nb", "Se", "Se", "Se", "Se", "Se", "Se", "Se", "Se", "Te", "Te", "Te", "Cd", "Cd", "Cd", "Cd", "Cd", "Cd", "Se", "Se", "Se", "Te", "Te", "Te", "Cd", "Cd", "Cd", "Se", "Cd", "Se", "Cd", "Se", "Cd", "Cd", "Te", "Cd", "Te", "Cd", "Te", "Se", "Cd", "Se", "Cd", "Se", "Cd", "Cd", "Te", "Cd", "Te", "Cd", "Te", "Se", "Cd", "Se", "Cd", "Se", "Cd", "Cd", "Te", "Cd", "Te", "Cd", "Te", "Se", "Cd", "Se", "Cd", "Se", "Cd", "Cd", "Cd", "Cd", "Te", "Te", "Te", "Se", "Se", "Cd", "Se", "Cd", "Cd", "Cd", "Cd", "Se", "Cd", "Te", "Te", "Cd", "Se", "Se", "Se", "Se", "Se", "Se", "Se", "Se", "Nb", "Nb", "Nb", "Nb", "Nb", "Nb", "Nb", "Nb", "Se", "Se", "Se", "Se", "Se", "Se", "Se", "Se", "Nb", "Nb", "Nb", "Nb", "Se", "Se", "Se", "Se", "Se", "Se", "Se", "Se", "Nb", "Nb", "Nb", "Nb", "Se", "Se", "Se", "Se", "Se", "Se", "Se", "Se"], "cartesian_positions_angstrom": [[-2.136, 3.65, -18.496], [-5.514, 3.66, -18.48], [-12.258, 3.653, -18.484], [-8.884, 3.671, -18.494], [-0.458, 6.124, -18.464], [-3.814, 6.123, -18.465], [-10.574, 6.113, -18.464], [-7.196, 6.112, -18.455], [-7.201, 2.195, -17.204], [-10.571, 2.196, -17.201], [-3.824, 2.198, -17.161], [-0.447, 2.197, -17.158], [-2.134, 5.425, -16.643], [-5.502, 5.445, -16.632], [-12.268, 5.44, -16.642], [-8.888, 5.452, -16.627], [-2.243, 1.7, -13.753], [-11.276, 1.708, -13.731], [-6.733, 1.71, -13.719], [-9.005, 0.336, -12.947], [-4.485, 0.34, -12.877], [-0.01, 0.339, -12.86], [-2.253, 3.238, -11.421], [-11.243, 3.249, -11.404], [-6.758, 3.252, -11.395], [-9.002, 4.733, -11.16], [-4.498, 4.713, -11.133], [-0.002, 4.706, -11.127], [-2.249, 1.596, -9.053], [-6.75, 1.596, -9.046], [-11.252, 1.597, -9.049], [-9.001, 6.223, -8.928], [-4.497, 6.222, -8.914], [-13.502, 6.221, -8.911], [-9.001, 4.725, -6.713], [-11.249, 3.252, -6.786], [-4.501, 4.72, -6.706], [-6.754, 3.253, -6.785], [0.0, 4.718, -6.705], [-2.251, 3.25, -6.789], [-9.002, 6.213, -4.5], [-11.252, 1.58, -4.5], [-4.501, 6.213, -4.5], [-6.751, 1.58, -4.5], [0.0, 6.213, -4.5], [-2.25, 1.58, -4.5], [-9.002, 4.744, -2.25], [-11.252, 3.273, -2.25], [-4.501, 4.744, -2.25], [-6.751, 3.273, -2.25], [0.0, 4.744, -2.25], [-2.25, 3.273, -2.25], [-9.002, 6.213, 0.0], [-11.252, 1.58, 0.0], [-4.501, 6.213, 0.0], [-6.751, 1.58, 0.0], [0.0, 6.213, 0.0], [-2.25, 1.58, 0.0], [-9.002, 4.744, 2.25], [-11.252, 3.273, 2.25], [-4.501, 4.744, 2.25], [-6.751, 3.273, 2.25], [0.0, 4.744, 2.25], [-2.25, 3.273, 2.25], [-9.002, 6.213, 4.5], [-11.252, 1.58, 4.5], [-4.501, 6.213, 4.5], [-6.751, 1.58, 4.5], [0.0, 6.213, 4.5], [-2.25, 1.58, 4.5], [-9.015, 4.711, 6.716], [-11.274, 3.24, 6.77], [-4.488, 4.711, 6.716], [-6.752, 3.263, 6.744], [0.0, 4.739, 6.757], [-2.228, 3.24, 6.77], [-4.469, 6.238, 8.874], [-9.032, 6.238, 8.877], [-13.501, 6.205, 8.981], [-6.751, 1.576, 9.006], [-2.23, 1.613, 9.08], [-11.271, 1.613, 9.081], [-4.453, 4.683, 11.098], [-9.048, 4.685, 11.101], [-6.751, 3.355, 11.228], [0.0, 4.817, 11.3], [-2.166, 3.221, 11.446], [-11.336, 3.222, 11.447], [-4.322, 0.324, 12.774], [-9.178, 0.324, 12.781], [-6.749, 1.426, 13.103], [0.0, 0.368, 13.199], [-2.309, 1.797, 13.85], [-11.194, 1.799, 13.851], [-6.736, 1.929, 15.606], [-6.736, 5.747, 16.834], [-13.488, 5.806, 16.844], [-10.113, 5.801, 16.853], [-3.364, 5.799, 16.853], [-4.985, 2.755, 17.373], [-8.489, 2.757, 17.372], [-1.656, 2.721, 17.408], [-11.819, 2.72, 17.41], [-11.8, 5.125, 18.691], [-8.425, 5.156, 18.704], [-1.675, 5.126, 18.687], [-5.05, 5.154, 18.707], [-13.49, 1.248, 18.729], [-10.126, 1.23, 18.728], [-3.346, 1.23, 18.727], [-6.738, 1.223, 18.768], [-13.492, 3.696, 20.268], [-3.37, 3.677, 20.245], [-6.739, 3.693, 20.252], [-10.105, 3.681, 20.245], [-11.797, 0.588, 20.568], [-1.678, 0.579, 20.572], [-5.041, 0.607, 20.582], [-8.432, 0.601, 20.586], [-11.753, 4.697, 22.097], [-1.727, 4.689, 22.129], [-5.001, 4.696, 22.106], [-8.463, 4.694, 22.137], [-11.811, 2.502, 23.311], [-1.673, 2.464, 23.292], [-5.065, 2.507, 23.327], [-8.429, 2.468, 23.293], [-13.49, 6.042, 23.428], [-3.372, 6.09, 23.469], [-6.734, 6.049, 23.442], [-10.122, 6.09, 23.462], [-13.529, 3.857, 24.641], [-3.331, 3.863, 24.61], [-6.801, 3.863, 24.645], [-10.091, 3.869, 24.612], [-13.503, 1.629, 26.188], [-3.37, 1.637, 26.19], [-6.756, 1.63, 26.194], [-10.118, 1.643, 26.184], [-11.808, 4.86, 26.477], [-1.684, 4.867, 26.488], [-5.06, 4.86, 26.477], [-8.439, 4.872, 26.49]]}}], "notes_on_the_results": {"notes": ["at electron barriers under 0.14 eV the Fermi level is inside r²SCAN's own conduction band, whose electrons may hold the barrier up", "the search could add or remove atoms at the chemical potentials given, as if from a reservoir, and the interface energy includes what that gained; had the two crystals been their only source, with pure elements left over or the alloy's proportions shifted, the same cells would give 0.54 J/m², or less if those elements reacted in turn"]}, "run_times": ["structure search with the learned potential PET-MAD, 2 runs (143 to 184 atoms): 960 to 1,187 s each on 16 vCPUs (AMD EPYC, Intel Xeon).", "r²SCAN relaxation in our DFT code (184 atoms): 332 s on 60 vCPUs (AMD EPYC).", "r²SCAN single point in our DFT code (184 atoms): 523 s on 60 vCPUs (AMD EPYC).", "r²SCAN relaxation in our DFT code (143 atoms): 442 s on 16 vCPUs (AMD EPYC).", "r²SCAN single point in our DFT code (143 atoms): 154 s on 60 vCPUs (AMD EPYC)."]}